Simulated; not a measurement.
{"formula": "CsTlSiTe2S", "space_group": "C2/m", "property": "band gap", "method": {"name": "HSE06, without phonons or spin–orbit coupling, but for the values that name the coupling", "program": "dft", "known_error": "In our tests on 150 semiconductors to which it gave 1 to 4 eV, HSE06 missed the measured gap by 0.3 eV on average, and was up to about 1 eV too narrow in ionic ones."}, "notes": ["HSE06's band edges were sought on its k-mesh, at points where the ground state's bands lie at or near their edges, and where its own levels pointed to a narrower gap. So a place that symmetry doesn't fix is usually taken from those bands, and is only rough.", "The change that spin–orbit coupling makes to the gap is from HSE06 made self-consistent with it.", "In our tests on 16 gaps under 4 eV, HSE06 with the coupling was 0.2 eV narrower than measured on average, and it can be 1 eV narrower in an ionic crystal.", "Coordinates of k are in the reciprocal axes of the conventional cell."], "structure": {"cell": {"a": 14.561, "b": 7.222, "c": 10.76, "beta": 130.42}, "sites": [["Cs", "4i", 0.2437, 0, 0.8602], ["Tl", "4i", 0.3962, 0, 0.6305], ["Si", "4i", 0.1075, 0, 0.176], ["Te", "4i", 0.1004, 0, 0.3984], ["Te", "4i", 0.3163, 0, 0.2781], ["S", "4g", 0, 0.2234, 0]], "relaxed_in": "r²SCAN+rVV10", "starting_structure": "a calculated one from the Open Quantum Materials Database"}, "values": {"band_gap_eV": 2.35, "gap_type": "indirect", "valence_top_at": "near k = (0.87, 0.47, −0.49)", "conduction_bottom_at": "near k = (1, 0.25, 0)", "least_direct_gap_eV": 2.46, "least_direct_gap_at": "near k = (0, 0.59, 0)", "band_gap_with_spin_orbit_eV": 2.21, "least_direct_gap_with_spin_orbit_eV": 2.28}, "ground_state": {"method": "r²SCAN+rVV10", "program": "dft", "energy_above_hull_meV_per_atom": 7, "band_gap_eV": 1.97, "band_gap_with_spin_orbit_eV": 1.84, "magnetic_order": "none"}, "run_times": {"this_property": ["HSE06 single point with band energies, 2 runs (12 atoms): 26 s (12 k-points, bands at 5 k-points) and 30 s (30 k-points, bands at 9 k-points) on 16 vCPUs (Intel Xeon).", "HSE06+SOC single point with band energies (12 atoms, 12 k-points, bands at 5 k-points): 75 s on 32 vCPUs (Intel Xeon).", "Together these used 55 vCPU-minutes."]}}